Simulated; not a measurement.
{"material": "amorphous Al₀.₇Ti₀.₃O₁.₆₅ on monolayer WSe₂", "family": "amorphous insulators on monolayer channels", "design": {"channel": "WSe2", "host": "Al", "guest": "Ti", "share": 0.3, "nitrogen": 0}, "what": "one periodic stack of amorphous Al₀.₇Ti₀.₃O₁.₆₅ and monolayer WSe₂, with two interfaces", "formula": "Al36Ti16W12H8O90Se24", "method": "A stack is periodic, with one perfect trigonal prismatic sheet of 12 formula units between the two faces of a film of the insulator. The film was melted and quenched alone by the learned potential PET-MAD, with every mass set to 25 u, and four hydrogens on each face, which extra anions balance (two H₂O in an oxide). Restraints kept it within 21 Å, the anions apart, and each hydrogen on an anion near its face. That potential, with D3's dispersion, laid the sheet on the film and set the stack's height. Then r²SCAN+rVV10 relaxed its atoms for up to about eight steps at Γ, and r²SCAN at one other k-point lined up the sheet and the film's middle by the potentials at their atoms. The insulator's edges are medians over 6 cells of the glass alone, which PET-MAD quenched and r²SCAN relaxed. They are from PBE0 with 1/ε∞ of exact exchange, in one snapshot of PET-MAD's zero-point and 300 K vibrations. The sheet is cut from the 2H crystal, as r²SCAN+rVV10 relaxes that. Its edges are the free sheet's in HSE06, each moved as spin–orbit coupling moves r²SCAN's. The code is our DFT code, but for the crystal, the spin–orbit shifts and the glass's ε∞, which are VASP's.", "check_against_measurements": {"summary": "This method failed its check, against 20 barriers for holes by photoemission on MoS₂ and WS₂ of one or more layers. A change of insulator was 1.31 eV off (root mean square), where 0.5 was allowed and predicting no change gives 1.28. The values were 1.0 eV off, and the worst, one each of TiO₂ and ZnO, 2.5 eV. Three changes of channel on silica were 0.95 eV off, against 0.57. Six conduction edges by internal photoemission were from 0.4 eV too low to 1.4 eV too high. These figures are from before hydrogen was tethered to the anions in the melt. The channel's gap, which the barrier for electrons subtracts, is unchecked, as are the density, the permittivity and the bonds.", "properties": {}}, "caveats": ["The barriers rest on the dipoles of the film's faces, which the potential and the assumed amount of hydrogen set, and the standard errors leave that out. The potential feels no long-range field, and nothing keeps a film unpolarised. So a stack's barriers are for the film's middle, between faces whose own can differ by 2 eV. An insulator that is grown on a sheet may meet it quite differently, and its screening of the sheet's gap isn't included.", "A stack has a gap if r²SCAN gives it over 0.3 eV at its one k-point. The others are averaged in, and the mean is unsound if they are the majority.", "By our own rule, a cell is partly crystallised if its cations' strongest Bragg peak is over half a perfect crystal's. Glassy ones have 0.15 to 0.4 of it, and some lie between.", "The hybrid's gaps of these glasses can miss those of real films by about 2 eV either way. Silica's is 9.9 eV against a measured 8.9 (Afanas'ev and Stesmans, 2000).", "The quick quench leaves defects in some films, such as molecules of water, or silicon with under four anions."], "this_stack": {"electron_barrier_ev": -0.119, "hole_barrier_ev": 4.415, "r2scan_gap_at_one_k_point_ev": 0.594}, "mean_of_all_stacks": {"electron_barrier_ev": 0.297, "hole_barrier_ev": 3.999, "percent_with_a_gap": 87.5}, "partly_crystallised": false, "strongest_bragg_peak_of_the_cations": 0.181, "closest_pair_across_without_hydrogen": {"atoms": "Se–O", "angstrom": 3.09}, "hydrogens_on_no_anion": 0, "oxygens_with_two_or_more_hydrogens": 1, "quench_ps": 15.0, "structure_from_learned_potential": {"lattice_angstrom": [[11.424, 0.0, 0.0], [-5.712, 9.894, 0.0], [0.0, 0.0, 25.492]], "sites_fractional": [["W", 0.1337, 0.6597, 0.0558], ["Se", 0.8, 0.3258, 0.9903], ["Se", 0.799, 0.3241, 0.1206], ["W", 0.2997, 0.9913, 0.0557], ["Se", 0.9651, 0.6589, 0.9921], ["Se", 0.9664, 0.6581, 0.1216], ["W", 0.1339, 0.1585, 0.0562], ["Se", 0.8006, 0.8257, 0.9913], ["Se", 0.7999, 0.8262, 0.1217], ["W", 0.2999, 0.492, 0.056], ["Se", 0.9676, 0.1584, 0.9908], ["Se", 0.9673, 0.1599, 0.1214], ["W", 0.4676, 0.8263, 0.0561], ["Se", 0.1339, 0.4932, 0.9904], ["Se", 0.1323, 0.4925, 0.1201], ["W", 0.4667, 0.3248, 0.0561], ["Se", 0.1331, 0.9913, 0.9908], ["Se", 0.1345, 0.9926, 0.1216], ["W", 0.6336, 0.659, 0.0565], ["Se", 0.3003, 0.325, 0.9908], ["Se", 0.3006, 0.3259, 0.1214], ["W", 0.8004, 0.9925, 0.0563], ["Se", 0.4672, 0.659, 0.9911], ["Se", 0.4659, 0.6588, 0.1213], ["W", 0.6334, 0.1581, 0.0555], ["Se", 0.3011, 0.8254, 0.9908], ["Se", 0.3001, 0.8254, 0.1213], ["W", 0.7986, 0.4911, 0.0563], ["Se", 0.4666, 0.1582, 0.9907], ["Se", 0.4661, 0.1572, 0.1204], ["W", 0.9669, 0.8264, 0.0568], ["Se", 0.6331, 0.4921, 0.991], ["Se", 0.6329, 0.4914, 0.1215], ["W", 0.9663, 0.3253, 0.0555], ["Se", 0.6342, 0.9919, 0.9905], ["Se", 0.6338, 0.9926, 0.1215], ["Al", 0.7128, 0.1082, 0.7467], ["O", 0.3631, 0.318, 0.3912], ["O", 0.6178, 0.3256, 0.4143], ["O", 0.4656, 0.694, 0.6711], ["O", 0.9387, 0.8173, 0.3538], ["Al", 0.9333, 0.3585, 0.564], ["O", 0.5494, 0.0693, 0.5237], ["O", 0.6718, 0.9549, 0.7112], ["Al", 0.3599, 0.8151, 0.7647], ["O", 0.3446, 0.1955, 0.6687], ["Al", 0.1975, 0.4134, 0.5102], ["Ti", 0.1298, 0.1492, 0.2943], ["O", 0.8717, 0.1737, 0.7741], ["O", 0.3485, 0.9176, 0.8166], ["Al", 0.0682, 0.3925, 0.2563], ["O", 0.5052, 0.5438, 0.2358], ["O", 0.8294, 0.6583, 0.6467], ["Ti", 0.6594, 0.1611, 0.5791], ["O", 0.4915, 0.7576, 0.5201], ["O", 0.4644, 0.1591, 0.3287], ["O", 0.4591, 0.1776, 0.8688], ["O", 0.1721, 0.2044, 0.7476], ["O", 0.0625, 0.44, 0.6135], ["O", 0.9183, 0.8492, 0.4427], ["Al", 0.3385, 0.4411, 0.2583], ["O", 0.0215, 0.6981, 0.2805], ["Ti", 0.4342, 0.5665, 0.6166], ["Ti", 0.638, 0.8721, 0.3456], ["O", 0.6874, 0.503, 0.5531], ["O", 0.2081, 0.57, 0.4891], ["O", 0.3556, 0.1507, 0.465], ["O", 0.5828, 0.2528, 0.6149], ["O", 0.2928, 0.2705, 0.2695], ["O", 0.4366, 0.0295, 0.4102], ["Al", 0.0029, 0.8706, 0.765], ["O", 0.6417, 0.4268, 0.7124], ["O", 0.9851, 0.1984, 0.68], ["O", 0.0638, 0.6298, 0.6786], ["Al", 0.3222, 0.7024, 0.5314], ["O", 0.0678, 0.9867, 0.2658], ["O", 0.2196, 0.2775, 0.4845], ["Ti", 0.6525, 0.6107, 0.2757], ["Al", 0.9565, 0.2464, 0.4476], ["O", 0.3243, 0.8211, 0.4825], ["O", 0.613, 0.0995, 0.8036], ["Ti", 0.9337, 0.0909, 0.615], ["Al", 0.1946, 0.2429, 0.4159], ["O", 0.6479, 0.1843, 0.7052], ["Al", 0.5607, 0.7476, 0.4582], ["O", 0.3694, 0.2624, 0.5636], ["O", 0.9165, 0.3896, 0.2369], ["Ti", 0.1504, 0.711, 0.3352], ["Al", 0.5026, 0.6548, 0.7393], ["O", 0.7718, 0.1333, 0.2421], ["O", 0.5929, 0.9498, 0.606], ["O", 0.4096, 0.1513, 0.7552], ["Al", 0.1812, 0.6939, 0.4492], ["Ti", 0.655, 0.8605, 0.5589], ["Al", 0.174, 0.4765, 0.3617], ["Al", 0.7636, 0.6674, 0.5861], ["O", 0.0158, 0.3174, 0.5133], ["O", 0.0813, 0.7846, 0.6064], ["Ti", 0.3959, 0.0055, 0.4863], ["O", 0.2644, 0.3904, 0.6592], ["O", 0.0855, 0.506, 0.31], ["O", 0.1297, 0.7831, 0.3978], ["Al", 0.174, 0.8006, 0.8313], ["Ti", 0.0763, 0.8482, 0.5403], ["O", 0.1141, 0.3412, 0.4064], ["Al", 0.8153, 0.4854, 0.5191], ["Al", 0.5172, 0.8759, 0.6697], ["Al", 0.4505, 0.0919, 0.8127], ["O", 0.085, 0.8838, 0.8212], ["O", 0.763, 0.3112, 0.535], ["Ti", 0.4685, 0.5086, 0.3697], ["Al", 0.9423, 0.9668, 0.3892], ["Al", 0.7504, 0.602, 0.7093], ["O", 0.1198, 0.9326, 0.7098], ["O", 0.6772, 0.7065, 0.7248], ["O", 0.9396, 0.0817, 0.4456], ["O", 0.8378, 0.0049, 0.5524], ["Ti", 0.543, 0.2541, 0.6959], ["Al", 0.9889, 0.1413, 0.7456], ["O", 0.748, 0.5043, 0.2623], ["O", 0.2692, 0.9888, 0.5367], ["O", 0.5626, 0.2543, 0.231], ["O", 0.9109, 0.5632, 0.3637], ["Ti", 0.4515, 0.2102, 0.402], ["O", 0.112, 0.1057, 0.37], ["O", 0.2198, 0.4613, 0.225], ["Al", 0.2655, 0.3849, 0.7331], ["O", 0.3192, 0.4864, 0.3298], ["O", 0.1446, 0.7129, 0.8889], ["Al", 0.0723, 0.5574, 0.7402], ["Ti", 0.6021, 0.3198, 0.2972], ["O", 0.3255, 0.4961, 0.56], ["O", 0.9579, 0.5323, 0.5595], ["O", 0.4931, 0.5836, 0.4324], ["Al", 0.0958, 0.6209, 0.6092], ["Al", 0.2819, 0.2626, 0.6224], ["O", 0.2137, 0.6297, 0.39], ["O", 0.8876, 0.7876, 0.5455], ["Al", 0.797, 0.406, 0.4011], ["O", 0.2668, 0.6999, 0.5927], ["O", 0.6277, 0.7046, 0.5921], ["Al", 0.096, 0.3689, 0.665], ["O", 0.8605, 0.9328, 0.6492], ["O", 0.558, 0.8451, 0.4072], ["Ti", 0.892, 0.5047, 0.2905], ["Ti", 0.9472, 0.7159, 0.4168], ["O", 0.9132, 0.7105, 0.7362], ["O", 0.0344, 0.2355, 0.2824], ["O", 0.1821, 0.6995, 0.7771], ["Al", 0.0147, 0.758, 0.6731], ["O", 0.0756, 0.0103, 0.5159], ["O", 0.2997, 0.853, 0.3165], ["O", 0.9151, 0.9618, 0.7541], ["Al", 0.5413, 0.3651, 0.5821], ["O", 0.8338, 0.1987, 0.6007], ["Al", 0.776, 0.8815, 0.7095], ["O", 0.4019, 0.8976, 0.7044], ["O", 0.464, 0.7512, 0.7778], ["O", 0.1457, 0.4473, 0.7278], ["Al", 0.2513, 0.101, 0.7229], ["O", 0.1129, 0.166, 0.6003], ["O", 0.7152, 0.8349, 0.4902], ["O", 0.5757, 0.9745, 0.3145], ["O", 0.8019, 0.7577, 0.2547], ["O", 0.423, 0.4859, 0.7535], ["O", 0.5014, 0.4578, 0.6273], ["O", 0.0626, 0.7327, 0.4862], ["O", 0.8322, 0.5391, 0.4536], ["O", 0.9135, 0.4502, 0.7636], ["O", 0.5914, 0.6838, 0.331], ["O", 0.8155, 0.9673, 0.3504], ["O", 0.5697, 0.4527, 0.3282], ["Al", 0.899, 0.9429, 0.4974], ["O", 0.8621, 0.3105, 0.4243], ["O", 0.7563, 0.3386, 0.3266], ["Al", 0.9599, 0.8198, 0.2852], ["Al", 0.2471, 0.1455, 0.5173], ["Al", 0.4469, 0.9936, 0.3424], ["H", 0.8446, 0.1308, 0.261], ["H", 0.6928, 0.0837, 0.2649], ["H", 0.8409, 0.2909, 0.2358], ["H", 0.4677, 0.1934, 0.2246], ["H", 0.899, 0.3638, 0.7758], ["H", 0.468, 0.2651, 0.868], ["H", 0.0674, 0.6994, 0.9087], ["H", 0.6575, 0.1008, 0.8359]]}, "structure_after_r2scan": {"lattice_angstrom": [[11.424, 0.0, 0.0], [-5.712, 9.894, 0.0], [0.0, 0.0, 25.492]], "sites_fractional": [["W", 0.0996, 0.6485, 0.0568], ["Se", 0.765, 0.3137, 0.9909], ["Se", 0.7661, 0.3147, 0.1219], ["W", 0.2641, 0.9798, 0.0577], ["Se", 0.9321, 0.6487, 0.9919], ["Se", 0.9319, 0.6473, 0.1225], ["W", 0.0995, 0.1476, 0.0571], ["Se", 0.7654, 0.8148, 0.9917], ["Se", 0.7648, 0.8145, 0.123], ["W", 0.2654, 0.4813, 0.0569], ["Se", 0.9325, 0.1472, 0.9916], ["Se", 0.9333, 0.149, 0.1225], ["W", 0.4326, 0.8148, 0.0575], ["Se", 0.0994, 0.482, 0.991], ["Se", 0.0984, 0.4814, 0.1217], ["W", 0.4324, 0.3152, 0.0569], ["Se", 0.099, 0.9806, 0.9917], ["Se", 0.0979, 0.9809, 0.1232], ["W", 0.5989, 0.6479, 0.0572], ["Se", 0.2656, 0.3145, 0.9914], ["Se", 0.2661, 0.3151, 0.1225], ["W", 0.7655, 0.9812, 0.0573], ["Se", 0.4323, 0.6483, 0.9916], ["Se", 0.4319, 0.6474, 0.1227], ["W", 0.5994, 0.1476, 0.057], ["Se", 0.2673, 0.816, 0.992], ["Se", 0.2653, 0.8135, 0.1232], ["W", 0.7652, 0.4804, 0.0566], ["Se", 0.4309, 0.1465, 0.9923], ["Se", 0.4318, 0.1478, 0.1219], ["W", 0.9319, 0.8152, 0.0574], ["Se", 0.5986, 0.4812, 0.9913], ["Se", 0.6, 0.4811, 0.1224], ["W", 0.9323, 0.3149, 0.0564], ["Se", 0.599, 0.9809, 0.9916], ["Se", 0.5991, 0.9814, 0.123], ["Al", 0.7209, 0.1107, 0.747], ["O", 0.3724, 0.322, 0.3916], ["O", 0.6269, 0.33, 0.4176], ["O", 0.4738, 0.6969, 0.6709], ["O", 0.9452, 0.8188, 0.3537], ["Al", 0.9418, 0.3617, 0.5637], ["O", 0.5578, 0.0721, 0.5236], ["O", 0.6811, 0.958, 0.7108], ["Al", 0.3686, 0.8191, 0.7652], ["O", 0.3534, 0.1988, 0.6683], ["Al", 0.2058, 0.4157, 0.5103], ["Ti", 0.1386, 0.1525, 0.2945], ["O", 0.8802, 0.1768, 0.7738], ["O", 0.3564, 0.9194, 0.8176], ["Al", 0.0733, 0.393, 0.2556], ["O", 0.5124, 0.5453, 0.2371], ["O", 0.8376, 0.6612, 0.6465], ["Ti", 0.6672, 0.1649, 0.579], ["O", 0.4995, 0.7584, 0.5203], ["O", 0.4736, 0.1652, 0.3306], ["O", 0.472, 0.1835, 0.8682], ["O", 0.1799, 0.2067, 0.7469], ["O", 0.0717, 0.4422, 0.613], ["O", 0.9298, 0.8549, 0.4427], ["Al", 0.3446, 0.4438, 0.2581], ["O", 0.0276, 0.699, 0.2806], ["Ti", 0.4439, 0.5705, 0.6162], ["Ti", 0.6443, 0.8746, 0.3456], ["O", 0.6966, 0.5073, 0.5533], ["O", 0.2182, 0.573, 0.489], ["O", 0.3595, 0.1493, 0.4641], ["O", 0.5905, 0.2559, 0.6145], ["O", 0.3024, 0.2748, 0.2714], ["O", 0.4457, 0.0326, 0.4105], ["Al", 0.0122, 0.875, 0.7642], ["O", 0.6505, 0.4288, 0.7116], ["O", 0.9914, 0.2011, 0.6798], ["O", 0.0708, 0.6314, 0.678], ["Al", 0.3307, 0.7074, 0.5308], ["O", 0.0772, 0.989, 0.2672], ["O", 0.228, 0.2801, 0.4845], ["Ti", 0.6599, 0.6123, 0.276], ["Al", 0.9647, 0.2494, 0.447], ["O", 0.3327, 0.824, 0.4817], ["O", 0.6205, 0.1001, 0.8033], ["Ti", 0.9415, 0.0944, 0.615], ["Al", 0.2041, 0.2463, 0.4157], ["O", 0.657, 0.1863, 0.7045], ["Al", 0.5694, 0.7488, 0.4582], ["O", 0.3777, 0.2644, 0.5635], ["O", 0.9198, 0.3883, 0.2376], ["Ti", 0.1567, 0.7135, 0.3349], ["Al", 0.5113, 0.6575, 0.7392], ["O", 0.7786, 0.1309, 0.2405], ["O", 0.6016, 0.9518, 0.6064], ["O", 0.4181, 0.1521, 0.7546], ["Al", 0.1888, 0.696, 0.4487], ["Ti", 0.6637, 0.8651, 0.5585], ["Al", 0.1804, 0.4779, 0.3609], ["Al", 0.773, 0.6722, 0.586], ["O", 0.0242, 0.3204, 0.5129], ["O", 0.089, 0.787, 0.6062], ["Ti", 0.404, 0.0091, 0.4854], ["O", 0.2719, 0.392, 0.6598], ["O", 0.0902, 0.5069, 0.3098], ["O", 0.1376, 0.7866, 0.398], ["Al", 0.1802, 0.8031, 0.831], ["Ti", 0.086, 0.8517, 0.54], ["O", 0.1229, 0.344, 0.4062], ["Al", 0.8242, 0.4895, 0.5189], ["Al", 0.5257, 0.8794, 0.67], ["Al", 0.4586, 0.0943, 0.8133], ["O", 0.1, 0.8948, 0.8192], ["O", 0.7711, 0.3149, 0.535], ["Ti", 0.4784, 0.5137, 0.3693], ["Al", 0.9505, 0.9703, 0.3892], ["Al", 0.7592, 0.6045, 0.7093], ["O", 0.1273, 0.9361, 0.7081], ["O", 0.6856, 0.7093, 0.7241], ["O", 0.9461, 0.0844, 0.4456], ["O", 0.8457, 0.0091, 0.5522], ["Ti", 0.5512, 0.2555, 0.6957], ["Al", 0.9969, 0.1442, 0.7455], ["O", 0.7533, 0.5039, 0.2615], ["O", 0.2772, 0.9907, 0.5367], ["O", 0.5864, 0.2367, 0.2335], ["O", 0.9187, 0.5668, 0.3635], ["Ti", 0.4618, 0.217, 0.402], ["O", 0.1206, 0.1084, 0.3705], ["O", 0.2263, 0.4655, 0.2261], ["Al", 0.2736, 0.3879, 0.7333], ["O", 0.3277, 0.4906, 0.3302], ["O", 0.1337, 0.7002, 0.8845], ["Al", 0.0803, 0.5608, 0.7402], ["Ti", 0.6104, 0.3212, 0.2941], ["O", 0.3331, 0.4949, 0.5607], ["O", 0.9662, 0.5352, 0.5595], ["O", 0.5036, 0.5848, 0.4333], ["Al", 0.1039, 0.6232, 0.609], ["Al", 0.2912, 0.2672, 0.6222], ["O", 0.2184, 0.6305, 0.3896], ["O", 0.8963, 0.7926, 0.5452], ["Al", 0.8043, 0.4098, 0.4007], ["O", 0.2752, 0.703, 0.5923], ["O", 0.6368, 0.7086, 0.5919], ["Al", 0.1041, 0.3716, 0.665], ["O", 0.8688, 0.9353, 0.6485], ["O", 0.5652, 0.8462, 0.4075], ["Ti", 0.8985, 0.5055, 0.2897], ["Ti", 0.9551, 0.7192, 0.4162], ["O", 0.9221, 0.7138, 0.7361], ["O", 0.0429, 0.2392, 0.2843], ["O", 0.1907, 0.7047, 0.7757], ["Al", 0.0233, 0.761, 0.673], ["O", 0.0842, 0.0137, 0.5165], ["O", 0.3055, 0.8578, 0.3175], ["O", 0.9229, 0.9646, 0.7533], ["Al", 0.5497, 0.3687, 0.5816], ["O", 0.8417, 0.2024, 0.6005], ["Al", 0.7845, 0.8842, 0.7091], ["O", 0.4114, 0.9021, 0.7049], ["O", 0.4726, 0.7544, 0.7771], ["O", 0.1535, 0.4503, 0.7278], ["Al", 0.2602, 0.1037, 0.7226], ["O", 0.1211, 0.1715, 0.6004], ["O", 0.7238, 0.8388, 0.4901], ["O", 0.5822, 0.9774, 0.3153], ["O", 0.8092, 0.759, 0.2552], ["O", 0.4314, 0.4889, 0.7531], ["O", 0.509, 0.4602, 0.6271], ["O", 0.0713, 0.7348, 0.4864], ["O", 0.8403, 0.544, 0.4535], ["O", 0.921, 0.4543, 0.7632], ["O", 0.5992, 0.686, 0.3319], ["O", 0.8218, 0.9682, 0.3507], ["O", 0.5788, 0.455, 0.3287], ["Al", 0.9079, 0.9465, 0.4974], ["O", 0.8728, 0.317, 0.424], ["O", 0.7618, 0.343, 0.3277], ["Al", 0.9676, 0.8218, 0.2847], ["Al", 0.2555, 0.1484, 0.5172], ["Al", 0.4544, 0.9987, 0.3424], ["H", 0.8483, 0.1268, 0.2611], ["H", 0.6974, 0.0849, 0.2622], ["H", 0.8446, 0.2896, 0.2342], ["H", 0.5225, 0.2031, 0.2045], ["H", 0.9074, 0.3706, 0.7779], ["H", 0.4842, 0.2724, 0.8701], ["H", 0.0569, 0.6837, 0.9052], ["H", 0.6653, 0.1056, 0.8361]]}, "definitions": "The barrier for holes is the channel's valence edge less the insulator's, and that for electrons is the insulator's conduction edge less the channel's. By our own rule, the glass's valence edge passes over one filled level for every 20 anions, which in oxides usually puts it 0.2 to 0.7 eV under the highest, and with nitrogen can put it further. Its conduction edge passes over up to as many empty levels that are spread over fewer than ten atoms.", "run_times": ["r²SCAN and HSE06 on the channel in our DFT code, 2 runs (3 to 12 atoms): 24 to 45 s each on 16 vCPUs (AMD EPYC, Intel Xeon).", "melt, quench and vibrations of the glass with PET-MAD, 6 runs (114 atoms): 2,612 to 3,048 s each on 4 vCPUs (AMD EPYC).", "r²SCAN relaxation of the glass in our DFT code, 6 runs (114 atoms): 104 to 600 s each on 16 vCPUs (AMD EPYC, Intel Xeon).", "levels of the glass in our DFT code, once with HSE06 and twice with dielectric-dependent PBE0, 6 runs (114 atoms): 201 to 953 s each on 16 vCPUs (AMD EPYC).", "melt and quench of the film with PET-MAD, 16 runs (150 atoms): 995 to 2,243 s each on 4 vCPUs (AMD EPYC, Intel Xeon).", "relaxation of the sheet on the film with PET-MAD and D3, 16 runs (186 atoms): 412 to 1,109 s each on 4 vCPUs (AMD EPYC).", "r²SCAN+rVV10 relaxation of the stack in our DFT code, 16 runs (186 atoms): 77 to 430 s each on 16 vCPUs (AMD EPYC, Intel Xeon)."]}